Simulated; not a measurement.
{"formula": "Ge3Si13", "space_group": "P1", "property": "band gap under pressure", "method": {"name": "r²SCAN, from cells of slightly less and more volume with the shape and atoms relaxed, at 0 K", "program": "dft", "known_error": "In our tests of r²SCAN on nine mostly stiff crystals without moments, the gap's dE/d ln V was on average 1.0 eV from the measured one and its dE/dP 7 meV per GPa, though a soft crystal's error per GPa can be many times that."}, "structure": {"cell": {"a": 6.714, "b": 10.254, "c": 10.255, "alpha": 81.78, "beta": 70.9, "gamma": 83.74}, "sites": [["Ge", "1a", 0, 0, 0], ["Ge", "1a", 0.0008, 0.3736, 0.8759], ["Ge", "1a", 0.3724, 0.6059, 0.046], ["Ge", "1a", 0.5001, 0.8155, 0.062], ["Ge", "1a", 0.8728, 0.6735, 0.3581], ["Ge", "1a", 0.8739, 0.5506, 0.7305], ["Si", "1a", 0.0004, 0.2499, 0.2506], ["Si", "1a", -0.0003, 0.8787, 0.3754], ["Si", "1a", 0.0002, 0.755, 0.7478], ["Si", "1a", 0.0025, 0.498, 0.4966], ["Si", "1a", 0.3723, 0.8614, 0.2995], ["Si", "1a", 0.3725, 0.7369, 0.6708], ["Si", "1a", 0.3736, 0.1109, 0.5464], ["Si", "1a", 0.3746, 0.2329, 0.1717], ["Si", "1a", 0.3747, 0.4839, 0.4215], ["Si", "1a", 0.378, 0.9884, 0.9176], ["Si", "1a", 0.3794, 0.3597, 0.7941], ["Si", "1a", 0.4931, 0.6882, 0.4384], ["Si", "1a", 0.4962, 0.5636, 0.8082], ["Si", "1a", 0.499, 0.0631, 0.3134], ["Si", "1a", 0.5004, 0.1896, 0.9363], ["Si", "1a", 0.5008, 0.3127, 0.5613], ["Si", "1a", 0.5001, 0.4338, 0.1894], ["Si", "1a", 0.5002, 0.9393, 0.6854], ["Si", "1a", 0.8718, 0.1713, 0.857], ["Si", "1a", 0.8725, 0.0487, 0.2369], ["Si", "1a", 0.8722, 0.4203, 0.1126], ["Si", "1a", 0.8748, 0.2968, 0.4835], ["Si", "1a", 0.8739, 0.9249, 0.6084], ["Si", "1a", 0.8776, 0.7947, 0.982], ["Si", "1a", 0.9948, 0.6234, 0.1228], ["Si", "1a", 0.9994, 0.1264, 0.6239]], "relaxed_in": "r²SCAN", "starting_structure": "a calculated one from the Open Quantum Materials Database"}, "values": {"gap_slope_with_pressure_meV_per_GPa": -17.6, "gap_slope_with_log_volume_eV": 1.63, "least_direct_gap_slope_with_log_volume_eV": 1.36, "hydrostatic_bulk_modulus_GPa": 92.4}, "ground_state": {"method": "r²SCAN", "program": "dft", "energy_above_hull_meV_per_atom": 5, "band_gap_eV": 0.75, "magnetic_order": "none"}, "notes_on_the_results": {"notes": ["With 2% less and more volume (steps of 0.02 in ln V), and the shape and atoms relaxed, the pressure changes by +1.93 and −1.77 GPa, which is a bulk modulus of 92.4 GPa. Each 1% of volume changes a by 0.33%, b by 0.33% and c by 0.33%, and the angles too.", "The r²SCAN gap changes by −33 meV when squeezed and by +32 meV when stretched, so dE/d ln V is 1.63 eV and dE/dP is −17.6 meV per GPa.", "The least direct gap changes by −28 meV when squeezed and by +27 meV when stretched, so its dE/d ln V is 1.36 eV and its dE/dP is −14.7 meV per GPa.", "The remaining notes are on the crystal's structure and ground state.", "At its size, the gap in r²SCAN is typically 20 to 40% too narrow, by our tests, and can be under half the real one."]}, "run_times": {"this_property": ["r²SCAN relaxation in a fixed cell, 9 runs (32 atoms, 72 k-points): from 42 s (1 step) to 96 s (4 steps) on 16 vCPUs (AMD EPYC), summing to 12 min.", "r²SCAN single point with band energies, 3 runs (32 atoms): from 22 s (40 k-points, bands at 23 k-points) to 42 s (40 k-points, bands at 39 k-points) on 16 vCPUs (AMD EPYC), summing to 1.7 min.", "Together these used 3.7 vCPU-hours."]}}